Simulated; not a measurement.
{"formula": "BaNb2O6", "space_group": "Pbam", "property": "point defect", "of": {"defect": "interstitial H"}, "method": {"name": "HSE06 supercell at one k-point, with the atoms held where r²SCAN left them after a search in PBEsol, and corrected for its size", "program": "VASP 6.6.1, with our DFT code for the band gap and the permittivities, and pydefect 0.10.1 for the correction", "known_error": "Hydrogen's levels were 0.09 eV from measured ones on average in eight semiconductors, though in wide gaps it came out deep where a shallow state is also seen."}, "notes": ["Charges from +1 to −1 were calculated, in a supercell of 72 atoms whose images lie 9.9 Å apart. There, at one mean-value k-point, away from Γ, VASP relaxed eleven defect structures with PBEsol, and then, with r²SCAN, the best at each charge that the defect held. A relaxation stops, often at its first step in the second functional, once it is predicted to gain under 4 meV more in the first or 8 meV in the second, and that gain is counted. One that runs out of steps may have up to 50 meV left. The size correction (after Kumagai and Oba) uses a static permittivity of 17 to over 200 by axis.", "Only its likeliest places were calculated, so a lower one may have been missed. Only the nearest neighbours are listed, so longer bonds may be left out.", "In such a compound of Nb, HSE06's gap may be too wide as well as too narrow, and the levels' depths err with it.", "The remaining notes are on the crystal's structure and ground state.", "A measured crystal that otherwise matches it is reported with a distortion to a lower symmetry, which the calculated one lacks.", "In a wide-gap oxide of Ti, V, Nb, Ta, Mo or W, the gap in r²SCAN is typically 0 to 15% below the measured edge of absorption, by our tests."], "caution": "Some of these results are doubtful; see the notes after them.", "structure": {"cell": {"a": 6.13, "b": 10.47, "c": 3.897}, "sites": [["Ba", "2a", 0, 0, 0], ["Nb", "4h", 0.0447, 0.3483, 0.5], ["O", "4g", 0.0925, 0.3483, 0], ["O", "4h", 0.1136, 0.8048, 0.5], ["O", "4h", 0.1955, 0.5397, 0.5]], "relaxed_in": "r²SCAN", "starting_structure": "a measured one from the Crystallography Open Database"}, "values": {"host_band_gap_eV": 4.08, "stable_charges": [1, -1], "transition_levels": [{"charges": "+1/-1", "above_valence_band_eV": 3.86, "below_conduction_band_eV": 0.22}]}, "ground_state": {"method": "r²SCAN", "program": "our DFT code", "energy_above_hull_meV_per_atom": 0, "magnetic_order": "none"}, "notes_on_the_results": {"notes": ["VASP then ran HSE06 on four of the defect's structures and on the perfect cell, with the atoms held. Those are the states that were stable in r²SCAN or might become so, and the hybrid hasn't tested any other charge. The valence-band top is the perfect cell's highest level, moved by r²SCAN's step from its k-point to the true top, and the gap of 4.1 eV is HSE06's by our DFT code.", "As the Fermi level rises through the gap, the defect's charge goes from +1 to −1. (+1/−1) lies 3.86 eV above the valence-band top and 0.22 eV below the conduction-band bottom. It takes more than one electron at once (negative U), and there the charge 0 lies 0.12 eV higher.", "Counting from the valence-band top, the study from r²SCAN's energies, in the same gap, has (+1/−1) at 3.73 eV.", "At a charge of +1, it has 1 O at 1.01 Å, and one O atom has moved 0.7 Å towards it. At a charge of −1, it has 2 Nb at 1.92 to 1.95 Å, 4 O at 2.12 to 2.33 Å and 1 Ba at 2.66 Å.", "At a charge of 0, HSE06 leaves a force of 1.0 eV/Å, net of any in the perfect cell, on an atom of a localised state that misses being stable by 0.12 eV, so that state might gain up to some tenths of an eV by relaxing.", "The remaining notes are on the crystal's structure and ground state.", "The crystal's relaxation began in space group P2_1/c with 18 atoms in the primitive cell, and ended within 0.03 Å of the higher symmetry of space group Pbam."]}, "run_times": {"this_property": ["Our DFT code, r²SCAN single point (18 atoms, 36 k-points): 12 s on 4 vCPUs (AMD EPYC).", "Our DFT code, r²SCAN single point (18 atoms, 150 k-points): 9 s on 16 vCPUs (AMD EPYC).", "Our DFT code, HSE06 single point with band energies (18 atoms, 30 k-points, bands at 3 k-points): 81 s on 16 vCPUs (Intel Xeon).", "Our DFT code, r²SCAN single point with band energies (18 atoms, 84 k-points, bands at 4 k-points): 15 s on 4 vCPUs (AMD EPYC).", "Our DFT code, r²SCAN DFPT Γ-point phonons, permittivity and Born charges with their ground state (18 atoms, 36 k-points, 36-point k-mesh for the density and further k-points of its own for the field's response): 37 s on 16 vCPUs (AMD EPYC).", "Our DFT code, r²SCAN DFPT Γ-point phonons with their ground state (18 atoms, 150 k-points): 2.1 min on 16 vCPUs (Intel Xeon).", "pydefect, finite-size charge corrections, 17 runs: 2 to 4 s each on 4 vCPUs, summing to 46 s.", "Its runs, timed or not, include those on the perfect crystal, and the semilocal search for the defect's structures."]}}